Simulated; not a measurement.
{"property": "binding energies and charge levels of a defect pair", "host": "monoclinic HfO₂", "formula": "HfO2", "space_group": "P2_1/c", "defect": "Y on a site of Hf next to an interstitial Cu", "symbol": "Y_Hf–Cu_i", "method": "The defects' values and the gaps are calculated by DFT, and not measured. The main ones are the hybrid HSE06's, with PBE0's and r²SCAN's beside them where those were obtained. The program is the DFT code, a plane-wave PAW code, at 420 eV, with one mean-value k-point in each supercell. In every functional the cell is held at r²SCAN's lattice, and the host's sites and the distances between them are r²SCAN's. At each charge r²SCAN relaxed many starts in the small cell (sites, bonds made or broken, spins and random moves), and the best of those in the main cell. HSE06 then relaxed the best few at the charges that might be stable, with further starts where a carrier might settle on one atom. PBE0, whose gap is wider, relaxed HSE06's lowest states again. Charged cells have Kumagai and Oba's correction (Phys. Rev. B 89, 195205), by our own code, with the static permittivity. Band edges are the perfect crystal's in the same functional, a hybrid's from a coarse mesh plus r²SCAN's change to a fine one, and they aren't shifted to the measured gap. As a check of the size, r²SCAN's lowest structures were relaxed again in the large cell. There is no spin–orbit coupling, dispersion term or vibrational energy. Each run's spin is collinear and fixed. Open shells with no net spin were tried only on dangling bonds in a covalent crystal, or where some moments had turned over by themselves. Holes on separate anions were mostly tried only with parallel spins, so their net spin is undecided.", "known_error": "Against 60 measured levels of pairs, most of them in Si and none a deep one in an oxide, this method's HSE06 missed by 0.09 eV on average and by at most 0.42, so close levels or spins may be in the wrong order, and 14 of the 60 came out metastable or at or beyond a band's edge. Against 18 measured binding energies HSE06 missed by 0.21 eV on average and by at most 0.74, nearly always binding too strongly. Other functionals' values weren't checked against measurements. Levels in wide-gap oxides and nitrides are probably less sure, since they move with the share of exact exchange. The large cell moved about 95% of r²SCAN's levels and bindings by 0.09 eV or less, though it tends to move a layered host's further. Searching 61 defects again, with three times the random moves, found a lower state in HSE06 for 5 of them, by 0.2 to 0.5 eV, and at 7 of 183 stable charges.", "definitions": "The two parts are nearest neighbours of their kinds of site, and an interstitial lies beside its partner or on an atom beside it. A binding energy is the separate parts' energy less the pair's, so it's positive where they attract. At a fixed charge the parts share it in the cheapest way that their counted states allow, which may leave a hole (h⁺) or an electron (e⁻) to the crystal. At a given Fermi level each has its own stable charge, and electrons come and go at that level. A neutral defect is the lowest of its neutral state and its charged ones with their carriers given to the crystal, at the band's edge or self-trapped. Each charge has the lowest sites, shape and spin that were found for it, so a level may join states on unlike sites. Levels are thermodynamic. Stable charges, structures and unlabelled values are HSE06's. A level at or just beyond an edge is of a localised state, and may lie inside the real gap, above all where HSE06's is too narrow. Another functional's values are for the same charges, from its own valence band, and may lie outside its own gap. They're left out where no such state was obtained in it, or its lowest isn't counted. A state isn't counted if a carrier has over 30% of its weight spread on the far half of the atoms, so shallow, hydrogen-like levels are missing, and such a donor or acceptor shows as charged across the gap. Nor is one in which the host breaks down at an extreme charge, by joining its anions with more holes than the parts bring or by further atoms leaving their sites, though most that have a milder charge's shape do count, as do most pairs with v_O at +2. Such states weren't searched in full. A state's energy is its cell's less the perfect cell's, with its electrons exchanged at the valence band's top and no reservoir for its atoms. Its nearest atoms are in Å from its middle. An atom's moment is the spin in its share of the cell, which can be a neighbour's dangling bond's. A small v is a vacancy.", "notes_with_values_in_HSE06_unless_they_name_another_method": ["Some of these results are doubtful; see the notes after them."], "band_gap_eV": {"HSE06": 5.69, "PBE0": 6.45, "r2SCAN": 4.59}, "binding_energies": {"at_fixed_charge": [{"reaction": "Y_Hf(-1) + Cu_i(+3) → Y_Hf–Cu_i(+2)", "binding_eV": {"HSE06": 0.9, "PBE0": 0.89, "r2SCAN": 0.86, "r2SCAN_in_the_large_cell": 0.87}}, {"reaction": "Y_Hf(-1) + Cu_i(+2) → Y_Hf–Cu_i(+1)", "binding_eV": {"HSE06": 0.62, "PBE0": 0.62, "r2SCAN": 0.6, "r2SCAN_in_the_large_cell": 0.62}}, {"reaction": "Y_Hf(-1) + Cu_i(+1) → Y_Hf–Cu_i(0)", "binding_eV": {"HSE06": 0.34, "PBE0": 0.35, "r2SCAN": 0.34, "r2SCAN_in_the_large_cell": 0.35}}, {"reaction": "Y_Hf(-1) + Cu_i(-1) → Y_Hf–Cu_i(-2)", "binding_eV": {"HSE06": 0.0, "PBE0": 0.0, "r2SCAN": -0.01, "r2SCAN_in_the_large_cell": -0.01}}], "by_fermi_level_in_HSE06": [{"fermi_level": "the host's own trapped hole's", "reaction": "Y_Hf(+1) + Cu_i(+3) + 2 e⁻ → Y_Hf–Cu_i(+2)", "doubt": "Undecided, since in HSE06 it would move by -0.9 eV with the rearranged states that aren't counted.", "binding_eV": {"HSE06": 0.39}}, {"fermi_level": "mid-gap", "reaction": "Y_Hf(-1) + Cu_i(+1) → Y_Hf–Cu_i(0)", "binding_eV": {"HSE06": 0.34}}, {"fermi_level": "the conduction band's bottom", "reaction": "Y_Hf(-1) + Cu_i(-1) → Y_Hf–Cu_i(-2)", "binding_eV": {"HSE06": 0.0}}], "between_neutral_defects_in_HSE06": {"binding_eV": {"HSE06": 4.87}, "with_their_carriers_in_the_crystal": []}}, "stable_charges_in_HSE06": [2, 1, 0, -2], "charge_transition_levels": [{"transition": "(+2/+1)", "above_valence_band_eV": {"HSE06": 0.86, "PBE0": 1.23, "r2SCAN": 0.57, "r2SCAN_in_the_large_cell": 0.58}, "below_conduction_band_in_HSE06_eV": 4.82}, {"transition": "(+1/0)", "above_valence_band_eV": {"HSE06": 2.68, "PBE0": 3.06, "r2SCAN": 1.94, "r2SCAN_in_the_large_cell": 1.97}, "below_conduction_band_in_HSE06_eV": 3.01}, {"transition": "(0/-2)", "above_valence_band_eV": {"HSE06": 5.02, "PBE0": 5.42, "r2SCAN": 4.19, "r2SCAN_in_the_large_cell": 4.19}, "below_conduction_band_in_HSE06_eV": 0.66}], "levels_of_metastable_charges_between": [{"transition": "(0/-1)", "above_valence_band_eV": {"HSE06": 5.19, "r2SCAN": 4.34}, "below_conduction_band_in_HSE06_eV": 0.5}, {"transition": "(-1/-2)", "above_valence_band_eV": {"HSE06": 4.86, "r2SCAN": 4.03}, "below_conduction_band_in_HSE06_eV": 0.83}], "parts_alone": {"Y_Hf": {"stable_charges_in_HSE06": [1, 0, -1], "charge_transition_levels": [{"transition": "(+1/0)", "above_valence_band_eV": {"HSE06": 0.25, "PBE0": 0.63}, "below_conduction_band_in_HSE06_eV": 5.44}, {"transition": "(0/-1)", "above_valence_band_eV": {"HSE06": 0.47, "PBE0": 0.85}, "below_conduction_band_in_HSE06_eV": 5.22}]}, "Cu_i": {"stable_charges_in_HSE06": [3, 2, 1, -1], "charge_transition_levels": [{"transition": "(+3/+2)", "above_valence_band_eV": {"HSE06": 0.58, "PBE0": 0.96, "r2SCAN": 0.31, "r2SCAN_in_the_large_cell": 0.33}, "below_conduction_band_in_HSE06_eV": 5.1}, {"transition": "(+2/+1)", "above_valence_band_eV": {"HSE06": 2.4, "PBE0": 2.79, "r2SCAN": 1.68, "r2SCAN_in_the_large_cell": 1.69}, "below_conduction_band_in_HSE06_eV": 3.28}, {"transition": "(+1/-1)", "above_valence_band_eV": {"HSE06": 4.85, "PBE0": 5.25, "r2SCAN": 4.02, "r2SCAN_in_the_large_cell": 4.01}, "below_conduction_band_in_HSE06_eV": 0.84}], "levels_of_metastable_charges_between": [{"transition": "(+1/0)", "above_valence_band_eV": {"HSE06": 5.0, "PBE0": 5.4, "r2SCAN": 4.15, "r2SCAN_in_the_large_cell": 4.14}, "below_conduction_band_in_HSE06_eV": 0.69}, {"transition": "(0/-1)", "above_valence_band_eV": {"HSE06": 4.71, "PBE0": 5.1, "r2SCAN": 3.88, "r2SCAN_in_the_large_cell": 3.87}, "below_conduction_band_in_HSE06_eV": 0.98}]}}, "states": [{"method": "HSE06", "charge": 2, "stable_for_fermi_levels_eV": [0.0, 0.86], "net_spin_μB": 0, "structure": "One Cu lies between the sites, with 4 O at 1.80 to 1.81 Å and 2 Hf at 2.58 to 2.59 Å. One Y lies on a 7-fold site of Hf, with 7 O at 2.15 to 2.34 Å. Those two atoms are 3.04 Å apart.", "energy_eV": {"HSE06": 5245.879}, "of_which_Kumagai_Oba_correction_eV": 0.506, "nearest_atoms": ["Cu -0.64 1.26 -0.56", "Y 0.64 -1.26 0.56", "O -0.22 -0.29 -1.37", "O -1.10 2.82 0.22", "O -0.68 0.51 1.09", "O -0.63 2.04 -2.19", "O -1.23 -2.25 0.19", "O 1.33 -2.71 2.03", "O 1.76 -2.77 -0.70", "O 1.71 -0.05 2.20", "O 2.26 0.00 -0.57", "Hf -2.59 1.45 1.13", "Hf 1.32 0.99 -2.23", "O 1.68 2.47 -0.69", "O -2.99 -0.01 -0.42", "Hf -1.93 3.69 -1.65"], "next_state_found": {"method": "HSE06", "higher_by_eV": {"HSE06": 0.07}, "net_spin_μB": 0, "structure": "One Cu lies between the sites, with 4 O at 1.79 to 1.81 Å and 2 Hf at 2.58 to 2.60 Å. One Y lies on a 7-fold site of Hf, with 7 O at 2.16 to 2.38 Å. Those two atoms are 3.82 Å apart."}}, {"method": "HSE06", "charge": 1, "stable_for_fermi_levels_eV": [0.86, 2.68], "net_spin_μB": 1, "structure": "One Cu lies between the sites, with 4 O at 1.90 to 1.92 Å and 2 Hf at 2.55 Å. One Y lies on a 7-fold site of Hf, with 7 O at 2.15 to 2.33 Å. Those two atoms are 3.00 Å apart. Its largest moments, in μB, are 0.63 on Cu.", "energy_eV": {"HSE06": 5246.742}, "of_which_Kumagai_Oba_correction_eV": 0.16, "nearest_atoms": ["Cu -0.63 1.24 -0.55", "Y 0.63 -1.24 0.55", "O -0.18 -0.38 -1.42", "O -0.67 0.48 1.20", "O -1.14 2.89 0.26", "O -0.64 2.06 -2.28", "O -1.23 -2.27 0.20", "O 1.32 -2.71 2.03", "O 1.76 -2.78 -0.70", "O 1.74 -0.06 2.20", "O 2.27 0.00 -0.56", "Hf -2.53 1.45 1.13", "Hf 1.27 0.98 -2.23", "O 1.67 2.47 -0.70", "O -2.97 -0.01 -0.41", "Hf -1.91 3.66 -1.64"], "next_state_found": {"method": "HSE06", "higher_by_eV": {"HSE06": 0.08}, "net_spin_μB": 1, "structure": "One Y lies on a 7-fold site of Hf, with 7 O at 2.17 to 2.35 Å. One Cu lies between the sites, with 4 O at 1.89 to 1.91 Å and 2 Hf at 2.55 to 2.56 Å. Those two atoms are 3.83 Å apart. Its largest moments, in μB, are 0.63 on Cu and 0.10 on O."}}, {"method": "HSE06", "charge": 0, "stable_for_fermi_levels_eV": [2.68, 5.02], "net_spin_μB": 0, "structure": "One Cu lies between the sites, with 5 O at 1.96 to 2.44 Å and 3 Hf at 2.49 to 2.77 Å. One Y lies on a 7-fold site of Hf, with 7 O at 2.16 to 2.33 Å. Those two atoms are 3.05 Å apart.", "energy_eV": {"HSE06": 5249.419}, "of_which_Kumagai_Oba_correction_eV": 0, "nearest_atoms": ["Cu 0.87 -1.03 0.71", "Y -0.87 1.03 -0.71", "O -0.20 0.45 1.42", "O 0.39 -2.28 2.17", "O 2.68 -0.18 0.27", "O 0.99 2.09 -0.36", "O 0.40 -0.66 -1.40", "O -1.57 2.53 -2.20", "O -2.51 -0.19 0.36", "O -2.02 2.62 0.52", "O -2.01 -0.11 -2.39", "O 0.92 -3.16 -0.47", "Hf 2.16 -1.69 -1.31", "Hf -1.43 -1.17 1.98", "O 2.26 -0.05 2.88", "Hf 1.62 1.51 1.52", "O 3.23 -2.68 0.45", "Hf 1.64 -3.80 1.44"], "next_state_found": {"method": "HSE06", "higher_by_eV": {"HSE06": 0.02}, "net_spin_μB": 0, "structure": "One Y lies on a 7-fold site of Hf, with 7 O at 2.15 to 2.37 Å. One Cu lies between the sites, with 4 O at 1.88 to 2.39 Å and 4 Hf at 2.61 to 2.83 Å. Those two atoms are 3.09 Å apart."}}, {"method": "HSE06", "charge": -1, "stable_for_fermi_levels_eV": null, "net_spin_μB": 1, "structure": "One Cu lies between the sites, with 4 O at 1.94 to 2.42 Å and 4 Hf at 2.57 to 2.74 Å. One Y lies on a 7-fold site of Hf, with 7 O at 2.17 to 2.33 Å. Those two atoms are 3.39 Å apart. Its largest moments, in μB, are 0.26 on Cu, 0.14 on Hf and 0.11 on Hf.", "energy_eV": {"HSE06": 5254.608}, "of_which_Kumagai_Oba_correction_eV": 0.014}, {"method": "HSE06", "charge": -2, "stable_for_fermi_levels_eV": [5.02, 5.69], "net_spin_μB": 0, "structure": "One Cu lies between the sites, with 4 O at 1.94 to 2.46 Å and 5 Hf at 2.56 to 2.82 Å. One Y lies on a 7-fold site of Hf, with 7 O at 2.15 to 2.36 Å. Those two atoms are 2.95 Å apart.", "energy_eV": {"HSE06": 5259.467}, "of_which_Kumagai_Oba_correction_eV": 0.181, "nearest_atoms": ["Cu -0.08 0.21 -1.46", "Y 0.08 -0.21 1.46", "O -1.24 1.75 -1.40", "O -0.99 -1.17 -0.33", "O -1.14 -1.78 2.27", "O -1.77 0.89 1.13", "O 0.81 1.33 2.92", "O 1.73 -1.39 0.39", "O 1.27 -1.30 3.13", "O 1.22 1.45 0.22", "O 1.76 1.42 -2.48", "Hf 1.01 -0.20 -3.74", "Hf 0.54 -2.28 -1.26", "Hf -2.53 0.17 -0.66", "O -0.14 -1.87 -3.22", "O -0.75 0.88 -4.06", "Hf 0.58 2.88 -1.20", "Hf 2.66 0.19 -0.81", "O 2.34 -1.31 -2.28"], "next_state_found": {"method": "HSE06", "higher_by_eV": {"HSE06": 0.03}, "net_spin_μB": 0, "structure": "One Cu lies between the sites, with 4 O at 1.93 to 2.41 Å and 5 Hf at 2.55 to 2.82 Å. One Y lies on a 7-fold site of Hf, with 7 O at 2.17 to 2.33 Å. Those two atoms are 3.44 Å apart."}}, {"method": "HSE06", "charge": -3, "stable_for_fermi_levels_eV": null, "net_spin_μB": 1, "structure": "One Y lies on a 7-fold site of Hf, with 7 O at 2.16 to 2.36 Å. One Cu lies between the sites, with 3 O at 1.96 to 2.44 Å and 4 Hf at 2.53 to 2.77 Å. Those two atoms are 3.00 Å apart. Its largest moments, in μB, are 0.21 on Hf.", "energy_eV": {"HSE06": 5265.482}, "of_which_Kumagai_Oba_correction_eV": 0.49}, {"method": "HSE06", "charge": -4, "stable_for_fermi_levels_eV": null, "net_spin_μB": 0, "structure": "One Y lies on a 7-fold site of Hf, with 7 O at 2.16 to 2.36 Å. One Cu lies between the sites, with 2 O at 1.97 to 2.17 Å and 5 Hf at 2.43 to 2.80 Å. Those two atoms are 3.19 Å apart.", "energy_eV": {"HSE06": 5271.469}, "of_which_Kumagai_Oba_correction_eV": 1.006}, {"method": "HSE06", "charge": -5, "stable_for_fermi_levels_eV": null, "net_spin_μB": 1, "structure": "One Y lies on a 7-fold site of Hf, with 7 O at 2.16 to 2.35 Å. One Cu lies between the sites, with 2 O at 1.96 to 2.51 Å and 5 Hf at 2.46 to 2.82 Å. Those two atoms are 3.12 Å apart. Of the host's other atoms, these have drawn together: Hf–O from 3.75 to 2.89 Å. Its largest moments, in μB, are 0.33 on Hf and 0.15 on Hf.", "energy_eV": {"HSE06": 5277.626}, "of_which_Kumagai_Oba_correction_eV": 1.688}, {"method": "HSE06", "charge": -6, "stable_for_fermi_levels_eV": null, "net_spin_μB": 0, "structure": "One Cu lies between the sites, with 4 O at 1.97 to 2.55 Å and 3 Hf at 2.51 to 2.64 Å. One Y lies on a 7-fold site of Hf, with 7 O at 2.15 to 2.38 Å. Those two atoms are 3.00 Å apart.", "energy_eV": {"HSE06": 5283.971}, "of_which_Kumagai_Oba_correction_eV": 2.229}], "search": {"charges_tried": [-6, -5, -4, -3, -2, -1, 0, 1, 2, 3], "r2SCAN_relaxations_in_the_small_cell": 556, "r2SCAN_relaxations_in_the_main_cell": 73, "HSE06_relaxations": 48}, "host_crystal": {"lattice": "relaxed in r²SCAN", "primitive_cell_Å": ["5.1140 0.0000 -0.0063", "0.0000 5.1815 0.0000", "-0.8642 0.0000 5.2243"], "atoms_Å": ["Hf 0.8923 0.2168 1.5230", "Hf 3.3574 4.9648 3.6950", "Hf 3.7896 2.8075 1.0828", "Hf 0.4602 2.3740 4.1351", "O -0.1845 3.8465 2.7241", "O 4.4343 1.3350 2.4938", "O 4.0022 1.2557 5.1060", "O 0.2476 3.9258 0.1120", "O 1.6318 0.8613 3.4243", "O 2.6180 4.3202 1.7937", "O 2.1859 3.4521 4.4058", "O 2.0639 1.7294 0.8121"], "static_permittivity_in_r2SCAN_xx_yy_zz": [19.8, 18.3, 15.0], "supercells": {"small": {"atoms": 96, "nearest_image_Å": 10.6}, "main": {"atoms": 144, "nearest_image_Å": 12.4, "matrix": [[-1, 2, -1], [1, 2, 1], [2, -1, -1]], "k_point": [0.23, -0.23, -0.208]}, "large": {"atoms": 288, "nearest_image_Å": 15.9}}}, "notes_on_the_results": {"notes_with_values_in_HSE06_unless_they_name_another_method": ["Y_Hf(+1) has a state in which atoms of the host have joined or left their sites to take the further holes, which isn't counted. It would lie under the less positive charges for a Fermi level below 0.79 eV. The state that is given lies 0.87 eV above it.", "Y_Hf(+2) has a state in which atoms of the host have joined or left their sites to take the further holes, which isn't counted. It would lie under the less positive charges for a Fermi level below 0.56 eV.", "In HSE06 the host traps a hole by itself, 0.10 eV from the band's edge, so a further one that a defect holds no more than 0.05 eV deeper isn't counted."]}, "run_times": ["search of many r²SCAN relaxations, four at a time, in the small cell, 13 runs (96 to 97 atoms): 1,980 to 3,558 s each on 16 vCPUs (AMD EPYC).", "r²SCAN relaxation, in the main cell, 74 runs: 79 to 749 s each on 8 vCPUs (AMD EPYC, Intel Xeon).", "HSE06 band edges, in the primitive cell (12 atoms): 17 s on 32 vCPUs (AMD EPYC).", "r²SCAN band edges, in the primitive cell, 2 runs (12 atoms): 8 to 42 s each on 32 vCPUs (AMD EPYC).", "HSE06 relaxation, in the main cell, 49 runs: 7 to 27 s each on one H100.", "r²SCAN relaxation, in the large cell: 94 s on 32 vCPUs (AMD EPYC).", "r²SCAN relaxation, in the large cell, 4 runs: 8 to 12 s each on one H100.", "PBE0 relaxation, in the main cell, 5 runs: 7 to 14 s each on one H100.", "PBE0 band edges, in the primitive cell (12 atoms): 15 s on 32 vCPUs (AMD EPYC)."]}